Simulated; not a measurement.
{"material": "Ir on 6H-SiC(000-1)", "family": "contacts to silicon carbide", "design": {"semiconductor": "6H-SiC", "face": "(000-1)", "contact": "Ir"}, "name": "Ir on 6H-SiC(000-1)", "semiconductor": "6H-SiC", "semiconductor_face": "(000-1)", "contact": "Ir", "contact_structure": "fcc", "contact_space_group": "Fm-3m", "spin": "none, so any magnetic order is left out", "terminating_element": null, "segregated_element": null, "method": "Periodic cells of alternating semiconductor and contact, each with two interfaces and its own orientation of the contact, which takes the strain. The learned potential PET-MAD chose each cell's endings and arrangement. Our DFT code then relaxed all but the semiconductor's middle in r²SCAN (PAW, 480 eV). A barrier joins r²SCAN's Fermi level to the bulk's HSE06 band edges through the electrostatic potential in that middle, with spin–orbit coupling in the valence edge. It is the named face's, and the interface energy is the mean of that face's and the opposite one's. The interface energy is against the bulk semiconductor and the strained contact, whose strain energy is the learned potential's, at the chemical potentials given, which are in the middle of any range that is left free, and against the pure element for any added atoms. That with no reservoir has each cell at the potentials that favour it least, of those that the two crystals allow. A relaxation has settled once its forces are under 0.12 eV/Å and the next step promises under 0.03 eV, or once they are under 0.35 eV/Å and two steps have gained under 0.03 eV.", "check_against_measurements": {"summary": "This method failed its comparison with measurements on such contacts. Against 8 published barriers of cleanly laid or reacted contacts on bare 6H-SiC, it was 0.39 eV off (root mean square), and 0.18 eV too high on average. Seven more, on oxygen-covered 3C-SiC, were 0.71 eV too low. Over all 15, the difference between two contacts was 0.51 eV off, which is worse than the 0.41 eV of predicting none, and had the right sign in only 12 of 23 pairs that differ by 0.2 eV or more. Most compounds, and interface energies, are unchecked. The calculated gaps are 0.11 to 0.14 eV under the measured ones in Hara's thesis (Kyoto University). So these values are this method's, and aren't known to be a real contact's.", "properties": {}}, "notes": ["on this polar face the barrier is rough, as the potential's slope in the semiconductor's middle is followed in a straight line to the face", "every interface is clean and at 0 K; the search lets the outer 3 to 4 Å of each crystal mix, which for a reactive metal can take up most or all of the contact, as that may be only 11 Å thick", "the search is short and can miss the lowest arrangement, and the barriers have no image lowering or band bending", "the k-mesh is shifted to leave out the zone's centre, so states at a band's very edge aren't sampled; a negative barrier means that the Fermi level lies in the band, and its size is rough", "VASP supplied the band edges' small steps from the k-mesh to the true extrema, and the spin–orbit shift", "the search could add or remove outer atoms, so the element that meets the contact needn't be the one that usually ends this face"], "caution": "Some of these results are doubtful; see the notes after them.", "electron_barrier_eV": 0.78, "hole_barrier_eV": 2.13, "hse06_band_gap_eV": 2.91, "interface_energy_J_per_m2": 0.47, "interface_energy_with_no_reservoir_J_per_m2": 0.97, "values_are": "means over the cells", "cells_without_a_result": 0, "barrier_standard_error_eV": 0.27, "barrier_standard_error_is": "from the 0.27 eV by which such a contact's cells usually scatter", "chemical_potentials_against_the_elements_eV": {"Si": -0.36, "C": -0.36, "Ir": 0.0}, "cells": [{"contact_face": "(111)", "contact_strains_percent": [-0.2, -0.2], "area_angstrom2": 57.4, "formula": "C56Ir51Si66", "electron_barrier_eV": 0.78, "hole_barrier_eV": 2.13, "interface_energy_J_per_m2": 0.47, "rough_electron_barrier_at_the_opposite_face_eV": 1.94, "k_mesh": [4, 4, 1], "largest_force_eV_per_angstrom": 0.118, "relaxation_settled": true, "thickest_mixed_layer_angstrom": 2.2, "contact_atoms": 51, "contact_atoms_over_3.6_angstrom_from_the_semiconductors": 24, "structure_from_the_learned_potential": {"lattice_angstrom": [[6.153, 5.329, 0.0], [-7.692, 2.664, 0.0], [-0.891, -0.599, 35.606]], "species": ["Ir", "Ir", "Ir", "Ir", "Ir", "Ir", "Ir", "Ir", "Ir", "Si", "Si", "Ir", "Ir", "Ir", "Ir", "Ir", "Ir", "Ir", "Si", "Si", "Si", "Si", "Si", "Si", "Si", "C", "C", "C", "C", "C", "C", "C", "Si", "Si", "Si", "Si", "Si", "Si", "Si", "C", "C", "C", "C", "C", "C", "C", "Si", "Si", "Si", "Si", "Si", "Si", "Si", "C", "C", "C", "C", "C", "C", "C", "Si", "Si", "Si", "Si", "Si", "Si", "Si", "C", "C", "C", "C", "C", "C", "C", "Si", "Si", "Si", "Si", "Si", "Si", "Si", "C", "C", "C", "C", "C", "C", "C", "Si", "Si", "Si", "Si", "Si", "Si", "Si", "C", "C", "C", "C", "C", "C", "C", "Si", "Si", "Si", "Si", "Si", "Si", "Si", "C", "C", "C", "C", "C", "C", "C", "Si", "Si", "Si", "Si", "Si", "Si", "Si", "C", "C", "C", "C", "C", "C", "C", "Si", "Si", "Si", "Si", "Si", "Ir", "Si", "Ir", "Ir", "Ir", "Ir", "Ir", "Ir", "Ir", "Si", "Si", "Ir", "Ir", "Ir", "Ir", "Ir", "Ir", "Ir", "Ir", "Ir", "Ir", "Ir", "Ir", "Ir", "Ir", "Ir", "Ir", "Ir", "Ir", "Ir", "Ir", "Ir", "Ir", "Ir", "Ir", "Ir", "Ir", "Ir"], "cartesian_positions_angstrom": [[-5.598, 2.109, -15.077], [-3.059, 1.128, -15.071], [0.982, 4.755, -15.064], [3.583, 3.845, -15.03], [-1.527, 5.632, -15.038], [-3.58, 3.837, -15.019], [-0.452, 0.288, -15.026], [-1.053, 2.91, -15.018], [1.516, 2.12, -15.019], [1.543, 6.211, -13.018], [-3.077, 5.319, -12.996], [0.001, 1.769, -12.773], [1.844, 3.809, -12.768], [-2.686, 2.342, -12.769], [-0.686, 7.153, -12.772], [-4.999, 3.88, -12.723], [-0.872, 4.387, -12.728], [4.334, 5.039, -12.736], [-3.038, 1.812, -10.448], [-0.046, 7.123, -10.449], [1.552, 4.393, -10.449], [-1.493, 4.45, -10.409], [4.591, 4.478, -10.412], [-4.63, 4.403, -10.408], [0.001, 1.78, -10.398], [1.539, 6.219, -9.859], [-3.057, 3.575, -9.761], [-1.563, 6.227, -9.761], [3.086, 3.529, -9.76], [-6.166, 3.544, -9.723], [0.017, 3.55, -9.723], [-1.541, 0.907, -9.723], [1.539, 6.219, -7.932], [-1.546, 6.223, -7.879], [-3.069, 3.559, -7.878], [3.078, 3.546, -7.879], [-6.156, 3.55, -7.86], [0.006, 3.555, -7.86], [-1.541, 0.894, -7.86], [-4.608, 2.658, -7.26], [3.066, 5.329, -7.26], [0.004, 5.341, -7.259], [-3.076, 5.331, -7.239], [-1.537, 2.671, -7.234], [6.149, 5.329, -7.233], [1.543, 2.663, -7.233], [-4.611, 2.661, -5.364], [-3.076, 5.33, -5.353], [-1.537, 2.668, -5.351], [0.004, 5.335, -5.363], [-0.001, -0.0, -5.351], [1.542, 2.664, -5.35], [3.072, 5.331, -5.363], [-6.151, 3.55, -4.716], [3.078, 3.556, -4.715], [-3.078, 3.553, -4.715], [-1.537, 6.216, -4.715], [-1.541, 0.889, -4.716], [0.003, 3.556, -4.716], [1.539, 6.218, -4.718], [-6.153, 3.553, -2.831], [3.077, 3.553, -2.831], [-3.077, 3.553, -2.831], [-1.538, 6.217, -2.831], [-1.538, 0.888, -2.831], [0.0, 3.553, -2.831], [1.538, 6.217, -2.831], [0.0, 1.776, -2.204], [1.538, 4.441, -2.204], [-4.615, 4.441, -2.204], [4.615, 4.441, -2.204], [-3.077, 1.776, -2.204], [-1.538, 4.441, -2.204], [0.0, 7.105, -2.204], [0.0, 1.776, -0.317], [1.538, 4.441, -0.317], [-4.615, 4.441, -0.317], [4.615, 4.441, -0.317], [-3.077, 1.776, -0.317], [-1.538, 4.441, -0.317], [0.0, 7.105, -0.317], [-4.615, 2.664, 0.307], [-3.077, 5.329, 0.307], [-1.538, 2.664, 0.307], [0.0, 5.329, 0.307], [0.0, 0.0, 0.307], [1.538, 2.664, 0.307], [3.077, 5.329, 0.307], [-4.615, 2.664, 2.2], [-3.077, 5.329, 2.2], [-1.538, 2.664, 2.2], [0.0, 5.329, 2.2], [0.0, 0.0, 2.2], [1.538, 2.664, 2.2], [3.077, 5.329, 2.2], [0.0, 1.776, 2.831], [1.538, 4.441, 2.831], [-4.615, 4.441, 2.831], [4.615, 4.441, 2.831], [-3.077, 1.776, 2.831], [-1.538, 4.441, 2.831], [0.0, 7.105, 2.831], [-0.004, 1.778, 4.726], [1.537, 4.436, 4.727], [-4.615, 4.438, 4.719], [4.611, 4.437, 4.707], [-3.074, 1.771, 4.702], [-1.529, 4.432, 4.709], [0.001, 7.114, 4.71], [-6.154, 3.565, 5.364], [3.076, 3.547, 5.373], [-3.068, 3.54, 5.333], [-1.536, 6.208, 5.298], [-1.552, 0.882, 5.336], [0.004, 3.552, 5.397], [1.542, 6.223, 5.344], [-1.542, 6.24, 7.153], [-3.05, 3.529, 7.199], [1.539, 6.228, 7.218], [-1.533, 0.85, 7.221], [3.088, 3.538, 7.266], [-6.192, 3.566, 7.261], [0.007, 3.567, 7.31], [6.139, 5.312, 7.785], [-3.035, 5.28, 7.816], [-4.614, 2.702, 7.836], [-0.005, 5.375, 7.853], [-1.534, 2.619, 7.882], [3.047, 5.328, 7.892], [1.552, 2.684, 7.967], [-0.163, 6.049, 9.592], [-4.574, 2.903, 9.671], [-2.707, 5.318, 9.666], [-1.492, 2.282, 9.732], [3.001, 5.285, 9.797], [-1.95, 7.561, 9.86], [1.62, 2.785, 9.885], [1.411, 6.551, 11.22], [-2.901, 3.499, 11.218], [3.638, 3.568, 11.297], [-0.134, 2.814, 11.48], [-5.606, 3.893, 11.504], [-1.047, 5.426, 11.642], [-2.115, 0.899, 11.679], [1.531, 4.36, 12.02], [-7.522, 2.597, 12.093], [2.224, 5.946, 13.832], [-1.918, 2.414, 13.852], [-2.488, 5.014, 13.894], [2.718, 3.239, 13.901], [-4.438, 3.247, 13.887], [-0.361, 6.774, 13.905], [0.69, 1.501, 13.898], [0.077, 4.159, 13.924], [4.745, 5.031, 13.938], [3.192, 4.701, 16.124], [0.672, 5.604, 16.151], [1.152, 2.956, 16.124], [-1.919, 6.499, 16.102], [-1.437, 3.854, 16.148], [-0.884, 1.182, 16.104], [-3.98, 4.702, 16.152], [-3.429, 2.062, 16.117], [-5.993, 2.938, 16.094], [1.67, 4.422, 18.339], [-0.878, 5.328, 18.352], [-0.4, 2.646, 18.315], [-3.435, 6.191, 18.344], [-2.955, 3.527, 18.372], [-2.41, 0.852, 18.319], [-5.509, 4.439, 18.38], [-4.98, 1.762, 18.331], [-7.543, 2.668, 18.295]]}, "structure_relaxed_in_r2scan": {"lattice_angstrom": [[6.153, 5.329, 0.0], [-7.692, 2.664, 0.0], [-0.922, -0.615, 35.569]], "species": ["Ir", "Ir", "Ir", "Ir", "Ir", "Ir", "Ir", "Ir", "Ir", "Si", "Si", "Ir", "Ir", "Ir", "Ir", "Ir", "Ir", "Ir", "Si", "Si", "Si", "Si", "Si", "Si", "Si", "C", "C", "C", "C", "C", "C", "C", "Si", "Si", "Si", "Si", "Si", "Si", "Si", "C", "C", "C", "C", "C", "C", "C", "Si", "Si", "Si", "Si", "Si", "Si", "Si", "C", "C", "C", "C", "C", "C", "C", "Si", "Si", "Si", "Si", "Si", "Si", "Si", "C", "C", "C", "C", "C", "C", "C", "Si", "Si", "Si", "Si", "Si", "Si", "Si", "C", "C", "C", "C", "C", "C", "C", "Si", "Si", "Si", "Si", "Si", "Si", "Si", "C", "C", "C", "C", "C", "C", "C", "Si", "Si", "Si", "Si", "Si", "Si", "Si", "C", "C", "C", "C", "C", "C", "C", "Si", "Si", "Si", "Si", "Si", "Si", "Si", "C", "C", "C", "C", "C", "C", "C", "Si", "Si", "Si", "Si", "Si", "Ir", "Si", "Ir", "Ir", "Ir", "Ir", "Ir", "Ir", "Ir", "Si", "Si", "Ir", "Ir", "Ir", "Ir", "Ir", "Ir", "Ir", "Ir", "Ir", "Ir", "Ir", "Ir", "Ir", "Ir", "Ir", "Ir", "Ir", "Ir", "Ir", "Ir", "Ir", "Ir", "Ir", "Ir", "Ir", "Ir", "Ir"], "cartesian_positions_angstrom": [[-5.614, 2.111, -15.047], [-3.062, 1.149, -15.052], [0.983, 4.751, -15.04], [3.582, 3.87, -15.022], [-1.532, 5.627, -15.049], [-3.586, 3.848, -15.003], [-0.471, 0.285, -14.993], [-1.063, 2.931, -14.991], [1.524, 2.128, -14.978], [1.531, 6.226, -12.997], [-3.09, 5.333, -12.982], [-0.007, 1.775, -12.772], [1.856, 3.815, -12.763], [-2.682, 2.359, -12.756], [-0.693, 7.167, -12.743], [-4.978, 3.869, -12.703], [-0.877, 4.43, -12.726], [4.3, 5.056, -12.717], [-3.035, 1.811, -10.441], [-0.046, 7.121, -10.439], [1.551, 4.386, -10.446], [-1.497, 4.442, -10.4], [4.593, 4.475, -10.396], [-4.63, 4.404, -10.391], [0.0, 1.775, -10.391], [1.541, 6.215, -9.868], [-3.058, 3.573, -9.758], [-1.564, 6.22, -9.761], [3.088, 3.527, -9.758], [-6.167, 3.542, -9.723], [0.018, 3.544, -9.727], [-1.539, 0.906, -9.721], [1.54, 6.215, -7.928], [-1.547, 6.218, -7.873], [-3.068, 3.558, -7.872], [3.08, 3.543, -7.872], [-6.157, 3.547, -7.854], [0.006, 3.55, -7.857], [-1.539, 0.892, -7.853], [-4.608, 2.656, -7.258], [3.068, 5.326, -7.256], [0.004, 5.336, -7.258], [-3.076, 5.328, -7.23], [-1.537, 2.668, -7.228], [6.149, 5.324, -7.228], [1.543, 2.66, -7.229], [-4.612, 2.658, -5.36], [-3.076, 5.328, -5.347], [-1.538, 2.666, -5.346], [0.004, 5.333, -5.36], [-0.001, -0.003, -5.346], [1.541, 2.663, -5.346], [3.071, 5.328, -5.359], [-6.15, 3.549, -4.715], [3.078, 3.554, -4.712], [-3.079, 3.551, -4.712], [-1.536, 6.214, -4.712], [-1.541, 0.887, -4.714], [0.002, 3.555, -4.714], [1.539, 6.216, -4.715], [-6.153, 3.553, -2.831], [3.077, 3.553, -2.831], [-3.077, 3.553, -2.831], [-1.538, 6.217, -2.831], [-1.538, 0.888, -2.831], [0.0, 3.553, -2.831], [1.538, 6.217, -2.831], [0.0, 1.776, -2.204], [1.538, 4.441, -2.204], [-4.615, 4.441, -2.204], [4.615, 4.441, -2.204], [-3.077, 1.776, -2.204], [-1.538, 4.441, -2.204], [0.0, 7.105, -2.204], [0.0, 1.776, -0.317], [1.538, 4.441, -0.317], [-4.615, 4.441, -0.317], [4.615, 4.441, -0.317], [-3.077, 1.776, -0.317], [-1.538, 4.441, -0.317], [0.0, 7.105, -0.317], [-4.615, 2.664, 0.307], [-3.077, 5.329, 0.307], [-1.538, 2.664, 0.307], [0.0, 5.329, 0.307], [0.0, 0.0, 0.307], [1.538, 2.664, 0.307], [3.077, 5.329, 0.307], [-4.615, 2.664, 2.2], [-3.077, 5.329, 2.2], [-1.538, 2.664, 2.2], [0.0, 5.329, 2.2], [0.0, 0.0, 2.2], [1.538, 2.664, 2.2], [3.077, 5.329, 2.2], [0.0, 1.776, 2.831], [1.538, 4.441, 2.831], [-4.615, 4.441, 2.831], [4.615, 4.441, 2.831], [-3.077, 1.776, 2.831], [-1.538, 4.441, 2.831], [0.0, 7.105, 2.831], [-0.002, 1.78, 4.725], [1.54, 4.439, 4.731], [-4.61, 4.442, 4.72], [4.613, 4.44, 4.707], [-3.076, 1.774, 4.703], [-1.528, 4.434, 4.711], [0.001, 7.115, 4.711], [-6.15, 3.568, 5.357], [3.082, 3.55, 5.376], [-3.066, 3.542, 5.335], [-1.536, 6.21, 5.298], [-1.552, 0.885, 5.332], [0.007, 3.552, 5.396], [1.54, 6.226, 5.349], [-1.535, 6.24, 7.155], [-3.051, 3.536, 7.206], [1.539, 6.231, 7.226], [-1.53, 0.86, 7.216], [3.095, 3.542, 7.274], [-6.18, 3.571, 7.252], [0.013, 3.563, 7.311], [6.145, 5.321, 7.769], [-3.027, 5.287, 7.819], [-4.61, 2.705, 7.841], [-0.007, 5.372, 7.849], [-1.532, 2.622, 7.875], [3.051, 5.332, 7.888], [1.562, 2.683, 7.971], [-0.187, 6.015, 9.589], [-4.597, 2.895, 9.681], [-2.693, 5.315, 9.668], [-1.476, 2.273, 9.714], [3.046, 5.31, 9.787], [-1.961, 7.602, 9.82], [1.647, 2.72, 9.891], [1.419, 6.507, 11.166], [-2.886, 3.483, 11.202], [3.653, 3.573, 11.273], [-0.112, 2.792, 11.45], [-5.579, 3.88, 11.556], [-1.035, 5.409, 11.645], [-2.101, 0.898, 11.69], [1.528, 4.347, 12.026], [-7.519, 2.606, 12.047], [2.201, 5.943, 13.803], [-1.936, 2.406, 13.851], [-2.491, 5.029, 13.893], [2.696, 3.244, 13.882], [-4.453, 3.247, 13.897], [-0.39, 6.767, 13.898], [0.684, 1.476, 13.893], [0.069, 4.154, 13.911], [4.739, 5.052, 13.923], [3.185, 4.708, 16.107], [0.655, 5.603, 16.126], [1.129, 2.951, 16.123], [-1.941, 6.492, 16.099], [-1.452, 3.86, 16.129], [-0.903, 1.178, 16.118], [-4.0, 4.712, 16.138], [-3.447, 2.051, 16.104], [-6.024, 2.953, 16.087], [1.649, 4.423, 18.314], [-0.897, 5.336, 18.333], [-0.42, 2.649, 18.311], [-3.462, 6.198, 18.318], [-2.975, 3.524, 18.347], [-2.44, 0.856, 18.321], [-5.534, 4.43, 18.357], [-5.009, 1.769, 18.299], [-7.563, 2.654, 18.299]]}}], "notes_on_the_results": {"notes": ["in its cell the two crystals have mixed, so the interface isn't abrupt: the barrier there is that of the mixed layer found, and not of the contact's own crystal and face, and the interface energy includes the heat of that reaction, as far as this thin cell and short search let it go", "the search could add or remove atoms at the chemical potentials given, as if from a reservoir, and the interface energy includes what that gained; had the two crystals been their only source, with pure elements left over, the same cells would give 0.97 J/m², or less if those elements reacted in turn"]}, "run_times": ["structure search with the learned potential PET-MAD, 8 runs (73 to 175 atoms): 417 to 968 s each on 16 vCPUs (AMD EPYC, Intel Xeon).", "r²SCAN relaxation in our DFT code (173 atoms): 219 s on 16 vCPUs (AMD EPYC).", "r²SCAN single point in our DFT code (173 atoms): 1,068 s on 16 vCPUs (AMD EPYC)."]}